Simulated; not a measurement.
{"formula": "ScSAt", "space_group": "Pmmn", "property": "electric field gradients and quadrupole couplings", "method": {"name": "r²SCAN+rVV10", "program": "dft", "known_error": "In our tests on 74 crystals, 83 quadrupole couplings of various elements lay typically 10% from the measured ones, and within 25% four times in five, though small ones can be far off."}, "notes": ["The gradients are for atoms at rest. Vzz is the tensor's principal value of largest size. A coupling is the size of eQVzz/h, for the isotope's tabulated quadrupole moment Q (Stone, IAEA, INDC(NDS)-0833, 2021).", "Spin–orbit coupling is left out, which can move the gradients at and beside At. In our tests it moved some heavy elements' by next to nothing, and Bi's in Bi₂Se₃ by over half.", "We haven't compared a gradient at At with measurement, so the known error doesn't cover it.", "The remaining notes are on the crystal's structure and ground state.", "Nearly all the compounds of At from which the hull is built are copies of like elements' compounds, so a missing competing phase is likelier than usual.", "Spin–orbit coupling, left out unless a result names it, is strong in At. In our r²SCAN tests it raised four astatides' formation energies by 0.2 eV per At atom, lowered KAtF₄'s by as much, and narrowed the astatides' gaps by up to 0.9 eV.", "The gap in r²SCAN+rVV10 is typically 20 to 30% too narrow, by our tests.", "With spin–orbit coupling a gap in r²SCAN+rVV10 is usually too narrow, so it needn't be nearer the real one than the gap without."], "caution": "Some of these results are doubtful; see the notes after them.", "values": {"sites": {"Sc": {"Vzz_1e21_V_per_m2": 0.66, "asymmetry": 0.85, "Vzz_axis": "along c", "isotope": "45Sc", "quadrupole_coupling_size_MHz": 3.49, "highest_NQR_line_MHz": 0.69}, "S": {"Vzz_1e21_V_per_m2": -0.6, "asymmetry": 0.64, "isotope": "33S", "quadrupole_coupling_size_MHz": 1.01, "highest_NQR_line_MHz": 0.536}, "At": {"Vzz_1e21_V_per_m2": -33.8, "asymmetry": 0.1}}}, "structure": {"origin_choice": 2, "cell": {"a": 3.958, "b": 5.063, "c": 9.21}, "sites": [["Sc", "2a", 0.25, 0.25, 0.1072], ["S", "2b", 0.25, 0.75, 0.073], ["At", "2b", 0.25, 0.75, 0.6519]], "relaxed_in": "r²SCAN+rVV10", "starting_structure": "a guess, made by putting other elements into another crystal's structure, with its cell estimated from like compounds, by learned potentials and a fit to DFT's volumes"}, "ground_state": {"method": "r²SCAN+rVV10", "program": "dft", "energy_above_hull_meV_per_atom": 0, "magnetic_order": "none"}, "notes_on_the_results": {"notes": ["Where the asymmetry is near 1, Vzz's sign and axis say little."]}, "run_times": {"this_property": ["r²SCAN+rVV10 single point with electric field gradients (6 atoms, 210 k-points): 29 s on 4 vCPUs (Intel Xeon)."]}}